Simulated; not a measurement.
{"formula": "Li2SrGeS4", "space_group": "I-42m", "property": "orbital make-up of the electronic states", "method": {"name": "r²SCAN, with Löwdin's projections of the states", "program": "our DFT code", "known_error": "In our tests on 61 crystals, our DFT code and VASP agreed within 0.05 eV on a centre and 1 point on a share nine times in ten, but another choice of orbitals often changes a share by 10 to 60% of itself, and typically moves a centre by 0.1 eV, or by 0.3 for an early metal's d and 0.7 for a metal's p."}, "notes": ["Our DFT code projects the states on free atoms' orbitals, made orthogonal by Löwdin's method, and our own script averages over energy, so counts and shares are approximate.", "A shell's centre is the mean energy of the middle 80% of its filled states, over all its element's atoms, and its marks are the means around their 10% and 90% points. Its count includes its share of the bonds, so a formally empty shell has one too.", "Energies are from the valence-band top, and states are counted down to −17 eV. A shell may have gaps between its marks, so its centre is a mean and needn't be a level. Weight in a distant band can pull a mark far out, and the centre too.", "The shares of the highest filled and the lowest empty state are means over any states that are degenerate with them. Those within 0.3 eV can differ, since a flatter band nearby can outweigh that state.", "The rest of the states lies in shells that aren't named, such as most elements' outer s, or in no orbital, as between the atoms. Most metals' empty p shells aren't projected on, so their neighbours' counts and shares take in part of that weight.", "The empty d shell of Sr is projected on for the shares, and not for the counts.", "The d shell of Sr is wide enough to take in part of the neighbours' states, so its weight in the filled states can be too high.", "The remaining notes are on the crystal's structure and ground state.", "The gap in r²SCAN is typically 20 to 30% too narrow, by our tests."], "structure": {"cell": {"a": 6.56, "c": 7.822}, "sites": [["Li", "4d", 0, 0.5, 0.25], ["Sr", "2a", 0, 0, 0], ["Ge", "2b", 0, 0, 0.5], ["S", "8i", 0.1959, 0.1959, 0.3379]], "relaxed_in": "r²SCAN", "starting_structure": "a measured one from the Crystallography Open Database"}, "values": {"filled_shells": {"Ge 4s": {"electrons_per_atom": 1.2, "centre_eV": -9.73, "lower_mark_eV": -13.5, "upper_mark_eV": -6.7}, "Ge 4p": {"electrons_per_atom": 2.2, "centre_eV": null, "lower_mark_eV": null, "upper_mark_eV": -2.6}, "S 3p": {"electrons_per_atom": 5.0, "centre_eV": -1.87, "lower_mark_eV": -4.3, "upper_mark_eV": -0.6}}, "shares_within_0.3_eV_of_the_valence_band_top_percent": {"S 3p": 98, "the rest": 2}, "shares_within_0.3_eV_of_the_conduction_band_bottom_percent": {"Ge 4s": 34, "S 3p": 32, "Sr 4d": 25, "the rest": 9}, "shares_of_the_highest_filled_state_percent": {"S 3p": 99, "the rest": 1}, "shares_of_the_lowest_empty_state_percent": {"Ge 4s": 35, "S 3p": 29, "Sr 4d": 28, "the rest": 8}}, "ground_state": {"method": "r²SCAN", "program": "our DFT code", "energy_above_hull_meV_per_atom": 0, "magnetic_order": "none"}, "notes_on_the_results": {"notes": ["Part of Ge 4p lies far down, among the s bands, which pull its lower mark down to −11.9 eV, and can pull its centre too, which comes out at −6.13 eV, so neither is given as a value."]}, "run_times": {"this_property": ["Our DFT code, r²SCAN single point with density of states, 2 runs (8 atoms, 6×6×6 k-mesh, 12×12×12 k-mesh for the density of states): 12 to 13 s each on 16 vCPUs (AMD EPYC).", "Of these, the runs added for the analysis of the shells (methods run: r²SCAN) used 3.5 vCPU-minutes.", "Of these, the runs added for the analysis of the band edges (methods run: r²SCAN) used 3.2 vCPU-minutes.", "A calculation may also rest on runs that weren't added for it."]}}